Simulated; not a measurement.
{"formula": "BiAlTeO6", "space_group": "P-31c", "property": "large polarons", "method": {"name": "r²SCAN, by Fröhlich's model and Feynman's solution of it, from the band masses, the Born charges and the vibrations at Γ", "program": "dft", "known_error": "In our tests on six simple semiconductors and halides, the electrons' coupling lay within 20% of the value that follows from measurements in five (listed by Devreese, arXiv:cond-mat/0004497) and was half of it in CuCl (whose measured phonon we took from memory), and holes, edges of d or f bands and compounds of Pb, Bi or Po weren't tested."}, "notes": ["Spin–orbit coupling is left out. Where an edge is made of the levels of Bi or Te, other than s levels, it can change that carrier's mass severalfold, and the other values change with the mass.", "Masses are in electron masses, at the polar phonons' energy from each band edge, and α is the Fröhlich coupling. The model leaves out short-range forces, which can trap a carrier whatever its α.", "Here k is in the reciprocal vectors of the cell that is given.", "The remaining notes are on the crystal's structure and ground state.", "With spin–orbit coupling a gap in r²SCAN is usually too narrow, so it needn't be nearer the real one than the gap without."], "values": {"electron_frohlich_coupling": 2.08, "electron_polaron_binding_meV": 123, "electron_polaron_mass_m_e": 0.75, "hole_frohlich_coupling": 2.39, "hole_polaron_binding_meV": 142, "hole_polaron_mass_m_e": 1.1, "mean_longitudinal_polar_phonon_meV": 57}, "structure": {"cell": {"a": 5.078, "c": 10.037}, "sites": [["Bi", "2b", 0, 0, 0], ["Al", "2c", "1/3", "2/3", 0.25], ["Te", "2d", "2/3", "1/3", 0.25], ["O", "12i", 0.0024, 0.3749, 0.1447]], "relaxed_in": "r²SCAN", "starting_structure": "a calculated one from the Alexandria database"}, "ground_state": {"method": "r²SCAN", "program": "dft", "energy_above_hull_meV_per_atom": 0, "magnetic_order": "none"}, "notes_on_the_results": {"notes": ["ε∞ is 4.43 and ε₀ is 22.6, and 1/ε∞ − 1/ε₀, as a mean over directions, is 0.181. The longitudinal polar modes that screen most lie between 19 and 93 meV. One mean stands for them only roughly.", "Electrons, at Γ: the conductivity mass is 0.50, and α uses ⟨√m⟩² = 0.50. Summed over the polar modes, α is 2.08, and with a mean phonon of 57 meV the length √(ħ/2mω) is 11.5 Å. The polaron is bound by 123 meV, and its mass is 0.75.", "Holes, at a point near k = (0.34, 0.33, 0.33): the conductivity mass is 0.65, and α uses ⟨√m⟩² = 0.66. Summed over the polar modes, α is 2.39, and with a mean phonon of 57 meV the length √(ħ/2mω) is 10.0 Å. The polaron is bound by 142 meV, and its mass is 1.1.", "The remaining notes are on the crystal's structure and ground state.", "Without spin–orbit coupling, a wide gap in r²SCAN of an oxide of Bi is typically within about 10% of the measured edge of absorption."]}, "run_times": {"this_property": ["r²SCAN DFPT Γ-point phonons, permittivity and Born charges with their ground state (18 atoms, 48 k-points, further k-points of its own for the field's response): 57 s on 16 vCPUs (Intel Xeon).", "r²SCAN single point with band energies, 2 runs (18 atoms, 48 k-points): 5 s (bands at 56 k-points) and 18 s (bands at 197 k-points) on 16 vCPUs.", "Together these used 21 vCPU-minutes."]}}